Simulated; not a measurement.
{"formula": "PbGa2Se2S2", "space_group": "Cccm", "property": "orbital make-up of the electronic states", "method": {"name": "r²SCAN+rVV10, with Löwdin's projections of the states", "program": "our DFT code", "known_error": "In our tests on 61 crystals, our DFT code and VASP agreed within 0.05 eV on a centre and 1 point on a share nine times in ten, but another choice of orbitals often changes a share by 10 to 60% of itself, and typically moves a centre by 0.1 eV, or by 0.3 for an early metal's d and 0.7 for a metal's p."}, "notes": ["Our DFT code projects the states on free atoms' orbitals, made orthogonal by Löwdin's method, and our own script averages over energy, so counts and shares are approximate.", "A shell's centre is the mean energy of the middle 80% of its filled states, over all its element's atoms, and its marks are the means around their 10% and 90% points. Its count includes its share of the bonds, so a formally empty shell has one too.", "Energies are from the valence-band top, and states are counted down to −17 eV. A shell may have gaps between its marks, so its centre is a mean and needn't be a level. Weight in a distant band can pull a mark far out, and the centre too.", "The shares of the highest filled and the lowest empty state are means over any states that are degenerate with them. Those within 0.3 eV can differ, since a flatter band nearby can outweigh that state.", "The rest of the states lies in shells that aren't named, such as most elements' outer s, or in no orbital, as between the atoms.", "These states are calculated without spin–orbit coupling, which would split Pb 6p and Se 4p.", "The remaining notes are on the crystal's structure and ground state.", "The gap in r²SCAN+rVV10 is typically 20 to 30% too narrow, by our tests.", "With spin–orbit coupling a gap in r²SCAN+rVV10 is usually too narrow, so it needn't be nearer the real one than the gap without."], "structure": {"cell": {"a": 6.144, "b": 10.493, "c": 10.685}, "sites": [["Pb", "4a", 0, 0, 0.25], ["Ga", "8l", 0.0061, 0.2644, 0], ["Se", "8k", 0.25, 0.25, 0.3287], ["S", "8l", 0.2286, 0.0853, 0]], "relaxed_in": "r²SCAN+rVV10", "starting_structure": "a calculated one, made by putting other elements into a structure from the Materials Project or the Crystallography Open Database and relaxing it with the learned potential PET-OMat"}, "values": {"filled_shells": {"Pb 6s": {"electrons_per_atom": 2.0, "centre_eV": -6.76, "lower_mark_eV": -8.0, "upper_mark_eV": -1.4}, "Pb 6p": {"electrons_per_atom": 1.4, "centre_eV": null, "lower_mark_eV": null, "upper_mark_eV": -1.0}, "Ga 4s": {"electrons_per_atom": 1.0, "centre_eV": -6.81, "lower_mark_eV": -13.3, "upper_mark_eV": -3.7}, "Ga 4p": {"electrons_per_atom": 1.7, "centre_eV": null, "lower_mark_eV": null, "upper_mark_eV": -1.3}, "Se 4p": {"electrons_per_atom": 4.5, "centre_eV": -1.93, "lower_mark_eV": -5.2, "upper_mark_eV": -0.4}, "S 3p": {"electrons_per_atom": 4.6, "centre_eV": -2.13, "lower_mark_eV": -5.3, "upper_mark_eV": -0.6}}, "shares_within_0.3_eV_of_the_valence_band_top_percent": {"Se 4p": 60, "S 3p": 29, "Pb 6s": 7, "Ga 4p": 1, "Pb 6p": 1, "the rest": 2}, "shares_within_0.3_eV_of_the_conduction_band_bottom_percent": {"Pb 6p": 36, "Ga 4s": 26, "Se 4p": 11, "S 3p": 10, "Ga 4p": 5, "the rest": 12}, "shares_of_the_highest_filled_state_percent": {"Se 4p": 71, "S 3p": 15, "Pb 6s": 12, "the rest": 1}, "shares_of_the_lowest_empty_state_percent": {"Pb 6p": 37, "Ga 4s": 26, "Se 4p": 11, "S 3p": 6, "Ga 4p": 6, "the rest": 13}}, "ground_state": {"method": "r²SCAN+rVV10", "program": "our DFT code", "energy_above_hull_meV_per_atom": 16, "magnetic_order": "none"}, "notes_on_the_results": {"notes": ["Part of Pb 6p lies far down, among the s bands, which pull its lower mark down to −11.1 eV, and can pull its centre too, which comes out at −3.20 eV, so neither is given as a value.", "Part of Ga 4p lies far down, among the s bands, which pull its lower mark down to −12.7 eV, and can pull its centre too, which comes out at −5.84 eV, so neither is given as a value."]}, "run_times": {"this_property": ["Our DFT code, r²SCAN+rVV10 single point with density of states (14 atoms, 75 k-points, 726-point k-mesh for the density of states): 47 s on 16 vCPUs (Intel Xeon)."]}}